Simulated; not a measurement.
{"material": "WSiGeN₄ (N–Si–N–W–N–Ge–N from the bottom) on MoSi₂N₄, parallel", "series": ["One layer on MoSi₂N₄, parallel, on a common lattice: the upper layer changes", "WSiGeN₄ (N–Si–N–W–N–Ge–N from the bottom) on one layer, parallel, on a common lattice: the lower layer changes"], "method": "Plane-wave PAW DFT in VASP, with static nuclei and a dipole correction, for a free-standing stack. It's relaxed in r²SCAN+rVV10 at 550 eV and 15×15 k-points, and again in each of rev-vdW-DF2, optB86b-vdW and LDA, on that method's own lattice. The layers are strained to one lattice, at which their tensions cancel, so there is no moiré. HSE06-D3(BJ) gives single points on the r²SCAN+rVV10 structures, at 450 eV and 6×6 k-points. Levels are generalised Kohn–Sham ones, on the mesh and the lines of symmetry, or for HSE06 on its mesh and at the main method's edges and valleys. Spin–orbit coupling is left out unless it's named, and starts with spin were tried in r²SCAN+rVV10. Each layer's type of structure is assumed, and it may never have been made in that form. The whole upper layer is shifted along the cell's long diagonal, and at each shift only its mean place in the plane is held. Each stacking keeps its symmetry, which in the hollows is threefold. Barriers and stresses are read from a Fourier series through those energies and slopes. Real bilayers switch by moving their walls, so the barrier gives no coercive field. The FFT grids are set by hand, so that compared runs share them, and VASP warns wherever one is under its accurate size.", "definitions": "In the eclipsed stacking the facing anions lie over each other, and the hollow ones are a third and two thirds of the cell's long diagonal from it. A stacking's letters are its planes' sites from the bottom, with capitals for the anions and a space between layers. Two layers are parallel if the sites run the same way from the first plane of each to its second. The binding energy is against the layers alone on the same lattice, per area of one interface, and a spacing is between the facing planes of atoms. The potential's step is the electrostatic potential in the vacuum above less that below, and so is positive where the dipole points up. An electron's vacuum level is that much higher below than above. The polarisation is the dipole per area, which is ε₀ times the step. The moved electrons are those that cross the middle of a gap as the layers are put together.", "known_errors": ["Against measurements, r²SCAN+rVV10's mean absolute error, as a share of their mean, is 16% for the steps of BN's and four dichalcogenides' parallel stacks of 2 to 6 layers (chiefly Wang et al., arXiv:2108.07659, and Cao et al., arXiv:2407.20303; 14 values, mostly too low; 18% in changes between like cases, with 13 of 16 the right way; mark met); 2.8% for a BN bilayer's steps up to 1.7 GPa (arXiv:2609.30491; 5 values, mostly too high; 13% in changes between like cases, with 10 of 10 the right way; mark met); 6% for the splittings at K between the layers of WSe₂ (2 values; 36% in changes between like cases, with 1 of 1 the right way; mark met); 7% for bilayers' shear modes (10 values, mostly too low; 29% in changes between like cases, with 4 of 4 the right way; mark met); 6% for their breathing modes (7 values, mostly too low; 48% in changes between like cases, with 5 of 5 the right way; mark met); 51% for a shear wall's width in WS₂ (Weston et al., arXiv:1911.12664, who don't define it; 1 value, too high; mark missed); 0.3% for hexagonal layers' lattice constants, against their bulk crystals' (11 values, mostly too high; 2.2% in changes between like cases, with 53 of 53 the right way; mark met); 1.6% for the distances between layers' middles, against their bulk crystals' (13 values, mostly too high; 3.4% in changes between like cases, with 67 of 67 the right way; mark met). The marks are our own, and were set beforehand.", "Barriers and binding energies weren't checked against measurements. In an early sample of these bilayers, the bridge's energy differs from the RPA's by 6% (40 cases, and 30% at worst) in r²SCAN+rVV10, and by 77% (40 cases, mostly above, and 124% at worst) in HSE06-D3(BJ). Neither the RPA nor HSE06-D3(BJ) has its own spacings, on which that energy depends steeply.", "The LDA has no long-range dispersion. Its binding energies in an early sample of bilayers differ from r²SCAN+rVV10's by 34% (144 cases, mostly below, and 50% at worst).", "In an early sample, Quantum ESPRESSO differs from VASP by 7% (47 cases, mostly below, and at worst −9.9 against +1.9 mV) in the step, and 11% (56 cases, mostly below, and 18% at worst) in the bridge's energy. Each such percentage is the sum of the differences' sizes over the sum of the values'. A later case can differ by more than the sample's worst.", "A Janus layer's own step differs between the codes through Quantum ESPRESSO's potentials, which were made for PBE. In one MoSSe layer its step is 11% under VASP's with PseudoDojo's and 5% over with SG15's, while harder potentials move VASP's by under 2%.", "Band edges and gaps weren't checked against measurements. These methods' gaps, HSE06's included, are usually under a free layer's quasiparticle gap."], "layers_from_the_bottom": [{"layer": "MoSi₂N₄", "structure": "of MoSi₂N₄'s type", "r²SCAN+rVV10": {"own_lattice_constant_A": 2.891, "strain_percent": 0.9, "size_of_its_own_step_V": 0.0}}, {"layer": "WSiGeN₄ (N–Si–N–W–N–Ge–N from the bottom)", "structure": "of MoSi₂N₄'s type", "r²SCAN+rVV10": {"own_lattice_constant_A": 2.945, "strain_percent": -0.94, "size_of_its_own_step_V": 0.557}}], "symmetry": "The two hollow stackings aren't related by symmetry, so they can differ in energy, and their dipoles needn't be opposite.", "lattice_constant_A": {"r²SCAN+rVV10": 2.917, "rev-vdW-DF2": 2.93, "optB86b-vdW": 2.929, "LDA": 2.905}, "binding_energy_in_the_lower_hollow_meV_per_A2": {"r²SCAN+rVV10": 26.88, "LDA": 9.58}, "stackings": {"first hollow": {"sites": "AbBcBbA BcCaCcB", "spacing_A": {"r²SCAN+rVV10": 2.987, "rev-vdW-DF2": 2.993, "optB86b-vdW": 2.986, "LDA": 2.993}, "potential's_step_mV": {"r²SCAN+rVV10": -411.4, "rev-vdW-DF2": -396.7, "optB86b-vdW": -392.1, "LDA": -390.4, "HSE06-D3(BJ)": -421.3}, "upward_force_left_on_the_upper_layer_eV_per_A_per_cell": {"HSE06-D3(BJ)": -0.069}, "electrons_moved_up_1e12_per_cm2": {"r²SCAN+rVV10": [-3.0]}, "shear_mode_of_rigid_layers_per_cm": {"r²SCAN+rVV10": 17.2, "rev-vdW-DF2": 16.3, "optB86b-vdW": 16.4, "LDA": 15.6}, "breathing_mode_of_rigid_layers_per_cm": {"r²SCAN+rVV10": 30.8, "rev-vdW-DF2": 29.3, "optB86b-vdW": 29.6, "LDA": 25.3}, "gap_eV": {"r²SCAN+rVV10": 1.589, "rev-vdW-DF2": 1.48, "rev-vdW-DF2 with spin–orbit coupling": 1.485, "optB86b-vdW": 1.484, "LDA": 1.474, "HSE06": 1.951}, "valence_and_conduction_edges_against_the_vacuum_above_eV": {"r²SCAN+rVV10": [-5.68, -4.091], "rev-vdW-DF2": [-5.822, -4.342], "rev-vdW-DF2 with spin–orbit coupling": [-5.832, -4.347], "optB86b-vdW": [-5.779, -4.295], "LDA": [-5.794, -4.32], "HSE06": [-5.994, -4.043]}, "their_places": {"r²SCAN+rVV10": ["Γ, with 13% and 87% on the layers from the bottom", "K, with 100% and 0% on the layers from the bottom"], "rev-vdW-DF2 with spin–orbit coupling": ["Γ, with 36% and 64% on the layers from the bottom", "K, with 100% and 0% on the layers from the bottom"], "HSE06": ["Γ, with 4% and 96% on the layers from the bottom", "K, with 100% and 0% on the layers from the bottom"]}}, "second hollow": {"sites": "AbBcBbA CaAbAaC", "energy_over_the_first_hollow_meV_per_cell": {"r²SCAN+rVV10": -0.02, "rev-vdW-DF2": -0.04, "optB86b-vdW": -0.03, "LDA": -0.05, "HSE06-D3(BJ)": 0.08}, "spacing_A": {"r²SCAN+rVV10": 2.987, "rev-vdW-DF2": 2.993, "optB86b-vdW": 2.985, "LDA": 2.994}, "potential's_step_mV": {"r²SCAN+rVV10": -703.0, "rev-vdW-DF2": -699.0, "optB86b-vdW": -696.8, "LDA": -695.0, "HSE06-D3(BJ)": -705.6}, "upward_force_left_on_the_upper_layer_eV_per_A_per_cell": {"HSE06-D3(BJ)": -0.069}, "electrons_moved_up_1e12_per_cm2": {"r²SCAN+rVV10": [2.94]}, "shear_mode_of_rigid_layers_per_cm": {"r²SCAN+rVV10": 17.2, "rev-vdW-DF2": 16.3, "optB86b-vdW": 16.4, "LDA": 15.6}, "breathing_mode_of_rigid_layers_per_cm": {"r²SCAN+rVV10": 30.8, "rev-vdW-DF2": 29.2, "optB86b-vdW": 29.6, "LDA": 25.2}, "gap_eV": {"r²SCAN+rVV10": 1.309, "rev-vdW-DF2": 1.2, "rev-vdW-DF2 with spin–orbit coupling": 1.208, "optB86b-vdW": 1.201, "LDA": 1.196, "HSE06": 1.673}, "valence_and_conduction_edges_against_the_vacuum_above_eV": {"r²SCAN+rVV10": [-5.692, -4.383], "rev-vdW-DF2": [-5.845, -4.645], "rev-vdW-DF2 with spin–orbit coupling": [-5.857, -4.649], "optB86b-vdW": [-5.802, -4.6], "LDA": [-5.82, -4.624], "HSE06": [-6.001, -4.328]}, "their_places": {"r²SCAN+rVV10": ["Γ, with 2% and 98% on the layers from the bottom", "K, with 100% and 0% on the layers from the bottom"], "rev-vdW-DF2 with spin–orbit coupling": ["0.03 of the way from Γ to K, with 2% and 98% on the layers from the bottom", "K, with 100% and 0% on the layers from the bottom"], "HSE06": ["Γ, with 1% and 99% on the layers from the bottom", "K, with 100% and 0% on the layers from the bottom"]}}, "bridge": {"sites": "midway between the hollows", "energy_over_the_first_hollow_meV_per_cell": {"r²SCAN+rVV10": 13.42, "LDA": 10.69, "HSE06-D3(BJ)": 18.52}, "spacing_A": {"r²SCAN+rVV10": 3.071, "LDA": 3.102}, "potential's_step_mV": {"r²SCAN+rVV10": -556.8, "LDA": -542.7, "HSE06-D3(BJ)": -562.5}, "upward_force_left_on_the_upper_layer_eV_per_A_per_cell": {"HSE06-D3(BJ)": -0.069}}, "eclipsed": {"sites": "AbBcBbA AbBcBbA", "energy_over_the_first_hollow_meV_per_cell": {"r²SCAN+rVV10": 67.08, "rev-vdW-DF2": 59.95, "optB86b-vdW": 61.55, "LDA": 44.29, "HSE06-D3(BJ)": 94.11}, "spacing_A": {"r²SCAN+rVV10": 3.499, "rev-vdW-DF2": 3.494, "optB86b-vdW": 3.479, "LDA": 3.643}, "potential's_step_mV": {"r²SCAN+rVV10": -556.2, "rev-vdW-DF2": -547.7, "optB86b-vdW": -545.5, "LDA": -542.5, "HSE06-D3(BJ)": -561.5}, "upward_force_left_on_the_upper_layer_eV_per_A_per_cell": {"HSE06-D3(BJ)": -0.062}}}, "sliding_between_the_hollows": {"change_in_the_step_from_the_first_to_the_second_mV": {"r²SCAN+rVV10": -291.6, "rev-vdW-DF2": -302.3, "optB86b-vdW": -304.7, "LDA": -304.6, "HSE06-D3(BJ)": -284.3}, "half_the_change_in_polarisation_pC_per_m": {"r²SCAN+rVV10": 1.291, "rev-vdW-DF2": 1.338, "optB86b-vdW": 1.349, "LDA": 1.349, "HSE06-D3(BJ)": 1.259}, "methods_agree_on_that_change's_sign": "yes", "methods_agree_on_the_lower_hollow": "too small to tell", "barrier_from_the_lower_hollow_meV_per_cell": {"r²SCAN+rVV10": 13.44, "LDA": 10.74}, "barrier_from_the_lower_hollow_meV_per_A2": {"r²SCAN+rVV10": 1.824, "LDA": 1.47}, "barrier_from_the_higher_hollow_meV_per_cell": {"r²SCAN+rVV10": 13.42, "LDA": 10.69}, "largest_shear_stress_out_of_the_lower_hollow_MPa": {"r²SCAN+rVV10": 547.0, "rev-vdW-DF2": 488.0, "optB86b-vdW": 497.0, "LDA": 442.0}}, "r²SCAN+rVV10_along_the_long_diagonal": {"shift_from_the_eclipsed_stacking_A": [0.0, 0.842, 1.684, 2.105, 2.526, 2.947, 3.368, 4.21], "energy_meV_per_cell": [67.08, 40.13, 0.0, 7.39, 13.42, 7.37, -0.02, 40.12], "spacing_A": [3.499, 3.26, 2.987, 3.04, 3.071, 3.04, 2.987, 3.26], "potential's_step_mV": [-556.2, -529.0, -411.4, -461.0, -556.8, -650.5, -703.0, -584.9]}, "r²SCAN+rVV10_structure_in_the_second_hollow": {"cell_A": [[2.5262, -1.4585, 0.0], [2.5262, 1.4585, 0.0], [0.0, 0.0, 32.0]], "fractional_positions": {"N": "0.0000 0.0000 0.2328; 0.3333 0.3333 0.3022; 0.3333 0.3333 0.3796; 0.0000 0.0000 0.4489; 0.6667 0.6667 0.5423; 0.0000 0.0000 0.6115; 0.0000 0.0000 0.6894; 0.6667 0.6667 0.7672", "Si": "0.3333 0.3333 0.2479; 0.3333 0.3333 0.4338; 0.0000 0.0000 0.5573", "Mo": "0.6667 0.6667 0.3409", "W": "0.3333 0.3333 0.6505", "Ge": "0.0000 0.0000 0.7472"}}, "run_times": ["r²SCAN+rVV10 relaxation in VASP, 15 runs (7 to 14 atoms): 118 to 1,582 s each on 16 vCPUs (AMD EPYC, Intel Xeon).", "r²SCAN+rVV10 relaxation in VASP, 7 runs (14 atoms): 427 to 2,051 s each on 32 vCPUs (AMD EPYC).", "r²SCAN+rVV10 single point and bands in VASP, 2 runs (14 atoms): 361 to 732 s each on 32 vCPUs (AMD EPYC).", "r²SCAN+rVV10 single points in VASP, 2 runs (14 atoms): 1,523 to 1,913 s each on 16 vCPUs (AMD EPYC).", "rev-vdW-DF2 relaxation in VASP, 6 runs (7 atoms): 123 to 334 s each on 8 vCPUs (AMD EPYC).", "rev-vdW-DF2 relaxation in VASP, 12 runs (7 to 14 atoms): 178 to 1,668 s each on 16 vCPUs (AMD EPYC, Intel Xeon).", "rev-vdW-DF2 single point and bands in VASP, 2 runs (14 atoms): 234 to 293 s each on 32 vCPUs (AMD EPYC).", "rev-vdW-DF2 single point and bands with spin–orbit coupling in VASP, 2 runs (14 atoms): 1,510 to 1,811 s each on 32 vCPUs (AMD EPYC, Intel Xeon).", "rev-vdW-DF2 single points in VASP, 2 runs (14 atoms): 525 to 646 s each on 16 vCPUs (AMD EPYC, Intel Xeon).", "optB86b-vdW relaxation in VASP, 6 runs (7 atoms): 128 to 427 s each on 8 vCPUs (AMD EPYC).", "optB86b-vdW relaxation in VASP, 12 runs (7 to 14 atoms): 184 to 1,369 s each on 16 vCPUs (AMD EPYC, Intel Xeon).", "optB86b-vdW single point and bands in VASP, 2 runs (14 atoms): 182 to 299 s each on 32 vCPUs (AMD EPYC).", "optB86b-vdW single points in VASP, 2 runs (14 atoms): 794 to 942 s each on 16 vCPUs (AMD EPYC).", "LDA relaxation in VASP, 6 runs (7 atoms): 62 to 341 s each on 8 vCPUs (AMD EPYC).", "LDA relaxation in VASP, 13 runs (7 to 14 atoms): 165 to 2,638 s each on 16 vCPUs (AMD EPYC, Intel Xeon).", "LDA single point and bands in VASP, 2 runs (14 atoms): 151 to 258 s each on 32 vCPUs (AMD EPYC, Intel Xeon).", "LDA single points in VASP, 2 runs (14 atoms): 707 to 734 s each on 16 vCPUs (AMD EPYC).", "HSE06-D3(BJ) single point in VASP, 4 runs (14 atoms): 867 to 3,021 s each on 32 vCPUs (AMD EPYC).", "r²SCAN+rVV10 single points with spin in VASP, 2 runs (14 atoms): 1,074 to 1,116 s each on 16 vCPUs (AMD EPYC, Intel Xeon).", "r²SCAN+rVV10 single points of the layers, together and alone, in VASP, 2 runs (14 atoms): 523 to 554 s each on 16 vCPUs (AMD EPYC)."]}